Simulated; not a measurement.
{"formula": "Ba2MnV2O8(OH)", "space_group": "P2_1/m", "property": "effective masses", "method": {"name": "r²SCAN+U without spin–orbit coupling or phonons, as the bare bands' conductivity masses, averaged over each edge's carriers at 300 K", "program": "The DFT code and BoltzTraP2 26.3.1"}, "notes": ["A carrier's mass is the harmonic mean over directions.", "The distance to the next band is the least at one k-point, among the states within 0.1 eV of the edge.", "A density-of-states mass is that of one band with both spins which would hold as many carriers.", "The moments are held in their order, which a real crystal may have lost at 300 K. Another order, even of nearly the same energy, can halve or double a heavy mass.", "Values are capped at 50 mₑ. A heavier mass is only rough, and the interpolation's noise can make it far too light.", "These masses can depend strongly on the U, and with the same U two codes differed by a quarter in one of our tests. Real carriers in such a crystal may hop as small polarons, which are left out.", "Coordinates of k are in the reciprocal axes of the conventional cell.", "The remaining notes are on the crystal's structure and ground state.", "In our tests on oxides, the gap in r²SCAN with a U missed measured ones by 0.5 eV on average, and was about as often too wide as too narrow.", "r²SCAN+U can choose the wrong magnetic order, or give one to a crystal that really has none."], "caution": "Some of these results are doubtful; see the notes after them.", "values": {"electron_mass_mₑ": 6.0, "electron_masses_by_direction_mₑ": {"along b": 2.1, "at 3° from c": 46, "at 3° from the normal to the bc plane": "over 50"}, "electron_density_of_states_mass_mₑ": 4.8, "effective_density_of_conduction_states_at_300_K_per_cm3": 2.6e+20, "conduction_bottom_at": "Γ", "distance_to_the_next_conduction_band_of_its_spin_eV": 0.73, "distance_to_the_conduction_bottom_of_the_other_spin_eV": 1.52, "hole_mass_mₑ": 4.0, "hole_masses_by_direction_mₑ": {"along b": 1.5, "at 15° from the normal to the bc plane": 23, "at 15° from c": "over 50"}, "hole_density_of_states_mass_mₑ": 4.2, "effective_density_of_valence_states_at_300_K_per_cm3": 2.2e+20, "valence_top_at": "zone-boundary point k = (0, 0, 0.5)", "distance_to_the_next_valence_band_of_its_spin_eV": 0.42, "distance_to_the_valence_top_of_the_other_spin_eV": 1.03}, "structure": {"cell": {"a": 7.884, "b": 6.213, "c": 9.057, "beta": 112.2}, "sites": [["Ba", "2e", 0.2661, 0.25, 0.7584], ["Ba", "2e", 0.6764, 0.25, 0.5895], ["Mn", "2a", 0, 0, 0], ["V", "2e", 0.0489, 0.25, 0.3311], ["V", "2e", 0.4487, 0.25, 0.1736], ["O", "2e", 0.2142, 0.25, 0.0504], ["O", "2e", 0.2686, 0.25, 0.4528], ["O", "2e", 0.5699, 0.25, 0.054], ["O", "2e", 0.8368, 0.25, 0.9389], ["O", "2e", 0.9273, 0.25, 0.4469], ["O", "4f", 0.0059, 0.0132, 0.2145], ["O", "4f", 0.4947, 0.5307, 0.7048], ["H", "2e", 0.7422, 0.25, 0.9877]], "relaxed_in": "r²SCAN+U (U = 1.7 eV on Mn and 1 eV on V)", "starting_structure": "a measured one from the Crystallography Open Database"}, "ground_state": {"method": "r²SCAN+U", "program": "dft", "energy_above_hull_meV_per_atom": 0, "magnetic_order": "ferromagnetic", "kind_of_order_is_decided_in_this_method": false}, "notes_on_the_results": {"notes": ["Electrons, whose edge lies at Γ: 2.13 mₑ along b, 45.8 at 3° from c and 160 at 3° from the normal to the bc plane, with a harmonic mean of 6.03. Their density-of-states mass, that of one band with both spins which would hold as many carriers as all their valleys do, is 4.81 mₑ. At the edge's own wavevector, the next band of its spin lies 1.02 eV higher. Among the states within 0.1 eV of the edge, that vertical distance falls to about 0.73 eV. The other spin's edge lies about 1.52 eV higher.", "Holes, whose edge lies at the zone-boundary point k = (0, 0, 0.5): 1.46 mₑ along b, 23.0 at 15° from the normal to the bc plane and 51 at 15° from c, with a harmonic mean of 4.02. Their density-of-states mass, that of one band with both spins which would hold as many carriers as all their valleys do, is 4.21 mₑ. At the edge's own wavevector, the next band of its spin lies 0.53 eV lower. Among the states within 0.1 eV of the edge, that vertical distance falls to about 0.42 eV. The other spin's edge lies about 1.03 eV lower.", "The gap of these bands, 1.00 eV, is well under HSE06's, 2.40, but HSE06 can overstate the gaps of such compounds, so either may be the nearer.", "The remaining notes are on the crystal's structure and ground state.", "The magnetic order is undecided, since the lowest states are too close to rank with confidence."], "on_the_method": {"known_error": "We have no test on magnets or on bands as narrow as its electrons' and holes', whose masses depend strongly on the functional and the U, and whose real carriers often hop as small polarons."}}, "run_times": {"this_property": ["r²SCAN+U single point with band energies, 6 runs (30 atoms, 100 k-points, spin-polarised): from 24 s (bands at 1 k-point) to 2.3 min (bands at 320 k-points) on 16 vCPUs (AMD EPYC), summing to 7.6 min.", "BoltzTraP2, band interpolation and Boltzmann transport (30 atoms, 4 bands, 551 irreducible k-points): 6 s on 4 vCPUs (AMD EPYC).", "Together these used 2.0 vCPU-hours."]}}